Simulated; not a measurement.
{"formula": "BaRh3Si6", "space_group": "Cmcm", "property": "optical response and colour of a metal", "method": {"name": "r²SCAN", "program": "dft", "known_error": "In our tests on 21 metals, its reflectance near 633 nm missed the measured one by 4 percentage points in the median, but by 19 to 28 in copper, TiN and AuAl₂, and in an earlier test by 38 in VN."}, "notes": ["The spectrum is that of independent particles, without local fields or spin–orbit coupling. The free electrons' damping isn't calculated, but taken as 0.1 eV. The transitions between bands are smeared by 0.1 eV, and their lifetimes, which would smooth peaks and dips, are left out.", "A reflectance is a flat surface's at normal incidence, and the colour is that of its mirror reflection in daylight. They and ε are means over polarisations. The film is free-standing and has that mean ε, and the sunlight is AM1.5G. The sphere is far smaller than the wavelength, and a value for a range is a mean over photon energy.", "The lowest plasmon is taken as the first energy at which ε₁ rises through zero with an ε₂ under 2, or under 5 if that zero is sharp. The strongest peak of energy loss can lie far higher. Over 8 eV ε₁ often grazes zero, so the plasmon can be many eV wide, and another zero could have counted. Its energy hasn't been tested against measurement."], "structure": {"cell": {"a": 7.207, "b": 23.38, "c": 4.155}, "sites": [["Ba", "4c", 0, 0.0817, 0.25], ["Rh", "4c", 0, 0.5386, 0.25], ["Rh", "8g", 0.2027, 0.711, 0.25], ["Si", "4c", 0, 0.2509, 0.25], ["Si", "4c", 0, 0.6345, 0.25], ["Si", "8g", 0.1678, 0.4359, 0.25], ["Si", "8g", 0.1916, 0.829, 0.25]], "relaxed_in": "r²SCAN", "starting_structure": "a guess, made by putting other elements into another crystal's structure, and relaxing or resizing it with learned potentials"}, "values": {"unscreened_plasma_energy_of_free_electrons_eV": 2.61, "least_unscreened_plasma_energy_over_polarisations_eV": 1.35, "polarisation_of_plasmon_and_onset": "along c", "lowest_plasmon_eV": 19.54, "interband_onset_eV": null, "reflectance_percent": {"450 nm": 46, "550 nm": 47, "633 nm": 48, "650 nm": 48}, "permittivity_at_633_nm": {"ε1": 9.0, "ε2": 19}, "interband_ε2": {"0.5 eV": 29, "0.75 eV": 22, "1 eV": 20, "1.25 eV": 18, "1.5 eV": 16, "2 eV": 19, "3 eV": 15, "5 eV": 11}, "colour_CIELAB": {"L*": 74, "a*": 1, "b*": 1, "C*": 1}, "sunlight_absorbed_by_an_opaque_piece_percent": 52, "daylight_through_a_10_nm_film_percent": 25, "width_of_hyperbolic_range_eV": 0.05, "absorption_of_a_small_sphere_in_water_um2_per_um3": {"400 to 700 nm": 12, "700 to 1350 nm": 5.0}, "mean_interband_ε2_from_800_to_2500_nm": 20}, "ground_state": {"method": "r²SCAN", "program": "dft", "energy_above_hull_meV_per_atom": 144, "magnetic_order": "none"}, "notes_on_the_results": {"notes": ["The free electrons' plasma energy is 2.61 eV (2.3 along a, 1.3 along b and 3.7 along c). The plasmon is given for light polarised along c, where the crystal conducts best. That polarisation's ε₁ first rises through zero at 0.86 eV, but with an ε₂ of 17 that is too damped to count as a plasmon. The lowest zero that is sharp, or has little loss, is the plasmon at 19.54 eV.", "For light polarised along c, the ε₂ of the transitions between bands is already over 1 at 0.3 eV, the lowest energy that is looked at, so no onset is given. A clear window, in which it stays under 1 just above the plasmon, is looked for only where the plasmon lies under 5 eV.", "At 633 nm, depending on the polarisation, it reflects 43% along a, 52% along b and 50% along c, a contrast of 9 points.", "The absorption of a small sphere of it in water has no strong, clear peak between 0.5 and 5 eV, but rises to 46 μm² per μm³ by 5 eV. The sphere's plasmon needs ε₁ near −3.5 and a small ε₂.", "From 0.56 eV to 0.61 eV the crystal is hyperbolic: ε₁ is negative for one polarisation and positive for another, and in both larger in size than ε₂. The loss matters least at 0.60 eV, where ε is 3.4 + 28i along a, 27 + 26i along b and −25 + 24i along c. Its lower end is set by the positive ε₁, and just beyond it ε is 26 + 26i along b. Its upper end is set by the negative ε₁, and just beyond it ε is −22 + 22i along c."]}, "run_times": {"this_property": ["r²SCAN single point with independent-particle optics (20 atoms, 168 k-points, 84-point k-mesh for the optics, 229 bands, k·p interpolation between the k-points): 2.1 min on 16 vCPUs (Intel Xeon)."]}}